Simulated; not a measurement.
{"material": "Fm-3m BaF₂(111) on monolayer WS₂", "what": "A dielectric film's permittivity, and the inverse capacitance of its ideal interface, calculated in r²SCAN+rVV10", "check_against_measurements": "The interface capacitance from this method failed its check against measurements, so it is only an ideal, abrupt interface's and shouldn't be taken for a real device's. On six measured capacitors it did worse than guessing, being about 60 m²/F too low for two of amorphous Al₂O₃, for which sapphire stood in, and from 7 too low to 9 too high for the others. The permittivities were far better than guessing, but also missed the bars that were set beforehand: the static one through a few crystals with soft modes, and the electronic one narrowly.", "cell": {"method": "Both lattices are from r²SCAN+rVV10 in VASP, and the channel is strained to fit the film. This is the pair's smallest fit, whose faces needn't be those that would grow. The learned potential PET-MAD, with D3's dispersion, relaxed 32 placings and chose the endings and how the two lie, on a thicker channel that was then cut to one layer. r²SCAN+rVV10 in our DFT code then relaxed the stack to 0.01 eV/Å, within any symmetry that it nearly had, and with the channel's furthest plane of atoms held where that potential left it. The DFT runs have no spin. It wasn't searched for unstable modes, and nothing tests whether the two would react.", "film": {"bulk_lattice_lengths_A": [6.155, 6.155, 6.155], "atoms": 126, "thickness_between_outer_atoms_A": 19.4, "plane_at_the_interface_before_relaxing": "7 F"}, "channel": {"bulk_lattice_lengths_A": [3.167, 3.167, 12.419], "atoms": 39, "thickness_between_outer_atoms_A": 3.2, "plane_at_the_interface_before_relaxing": "13 S", "strain_in_the_plane": "+0.8% and +0.8%"}, "shortest_distance_across": "2.94 Å, from the channel's S to the film's F"}, "warnings": ["The film meets the channel with a bare cut of its crystal, whose atoms lack neighbours. A real, passivated face may lie further off, and each Å of vacuum adds 11.3 m²/F."], "definitions": "The permittivity is along the film's normal. For a film of thickness t, 1/C per area is t/(ε ε₀) plus this one interface's inverse capacitance, and a capacitor's other interface adds its own. t counts from where the film would begin if all its atoms had the density of its middle, and each Å by which that plane is moved into the film adds 11.29/ε m²/F. A negative value only means that the film acts thinner than t. The added oxide thickness is the same quantity in Å of SiO₂. The channel's quantum capacitance is left out, and is a further term in series, which can be far larger. Here t counts from 1.76 Å above the channel's highest atom. Our DFT code's own output counts t from the input's dielectric_boundary, midway between the two sides, so it prints another value.", "with_relaxed_ions": {"method": "r²SCAN+rVV10, on 3×3 k-points with 0.026 eV of Fermi–Dirac smearing. A charged sheet over the film draws in 3×10¹² electrons per cm², and the values come from a straight line through the potential's change in the film. The ions relax in its field, at 0 K, with the film free along its normal and in shear but clamped in its plane. Constant forces cancel those that the first relaxation left.", "program": "Our DFT code (PAW, 500 eV)", "known_error": "The permittivity was a median of 4% from measurements at room temperature, on 39 crystals, but four of the five measured above 30 came out 18 to 110% too high. The inverse capacitance failed its check, and in trials on about 40 stacks a thicker film, a tighter relaxation or an electrode's finer k-mesh moved it by up to 0.8 m²/F, but for one that then fell into another structure.", "errors_from_the_lines_bend_and_any_leak_alone": {"permittivity": 0.02, "inverse_capacitance_m2_per_F": 0.05}, "static_permittivity": 7.4, "inverse_interface_capacitance_m2_per_F": 6.5, "added_oxide_thickness_A": 2.2}, "with_frozen_ions": {"method": "r²SCAN+rVV10, on 3×3 k-points with 0.026 eV of Fermi–Dirac smearing. A charged sheet over the film draws in 3×10¹² electrons per cm², and the values come from a straight line through the potential's change in the film. The ions are frozen.", "program": "Our DFT code (PAW, 500 eV)", "known_error": "The permittivity was 5% too high on average, against 36 measured crystals. This inverse capacitance wasn't compared with measurements. A k-mesh twice as fine moved it by up to 0.3 m²/F on ten electrodes. VASP repeated it within 0.5 on five of the six stacks that had a value in both codes.", "errors_from_the_lines_bend_and_any_leak_alone": {"permittivity": 0.001, "inverse_capacitance_m2_per_F": 0.03}, "electronic_permittivity": 2.3, "inverse_interface_capacitance_m2_per_F": 9.0, "added_oxide_thickness_A": 3.1}, "bulk_crystal": {"method": "The dielectric response of the film's bulk crystal in r²SCAN+rVV10, along the film's normal, at 0 K and in a fixed cell", "program": "our DFT code", "known_error": "Against measurements, the electronic value was 5% too high on average (41 crystals). The static one was a median of 5% off (43), but up to 60% too high where a mode is soft, and over three times too high in rutile.", "pressure_at_this_lattice_GPa": 0.2, "static_permittivity": 7.33, "electronic_permittivity": 2.3}, "structure": {"about": "As relaxed above. The first 126 atoms are the film's.", "cell_in_the_plane_A": [[-2.176, 11.308], [-8.705, -7.539]], "symbols": "F Ba F F Ba F F Ba F F Ba F F Ba F F Ba F F Ba F F Ba F F Ba F F Ba F F Ba F F Ba F F Ba F F Ba F F Ba F F Ba F F Ba F F Ba F F Ba F F Ba F F Ba F F Ba F F Ba F F Ba F F Ba F F Ba F F Ba F F Ba F F Ba F F Ba F F Ba F F Ba F F Ba F F Ba F F Ba F F Ba F F Ba F F Ba F F Ba F F Ba F F Ba F F Ba F S W S S W S S W S S W S S W S S W S S W S S W S S W S S W S S W S S W S S W S", "positions_A": "-6.54 -3.76 31.32; -4.36 -2.50 30.52; -6.54 -1.24 29.61; -4.36 -2.50 27.88; -6.54 -1.24 26.97; -6.54 -3.76 26.07; -6.54 -1.24 24.29; -6.54 -3.76 23.40; -4.36 -2.50 22.51; -6.54 -3.76 20.73; -4.36 -2.50 19.84; -6.54 -1.24 18.95; -4.36 -2.50 17.17; -6.54 -1.24 16.28; -6.54 -3.76 15.36; -6.54 -1.25 13.64; -6.54 -3.74 12.73; -4.36 -2.48 11.93; -8.72 0.01 31.32; -6.54 1.27 30.52; -8.72 2.53 29.61; -6.54 1.27 27.88; -8.71 2.53 26.97; -8.71 0.01 26.07; -8.71 2.53 24.29; -8.71 0.01 23.40; -6.54 1.27 22.51; -8.72 0.01 20.73; -6.54 1.27 19.84; -8.72 2.53 18.94; -6.54 1.27 17.17; -8.72 2.53 16.27; -8.72 0.01 15.37; -8.72 2.52 13.62; -8.72 0.01 12.74; -6.52 1.25 11.96; -4.36 0.01 31.32; -2.19 1.27 30.52; -4.36 2.53 29.61; -2.19 1.27 27.88; -4.36 2.53 26.97; -4.36 0.01 26.07; -4.36 2.53 24.29; -4.36 0.01 23.40; -2.19 1.27 22.51; -4.36 0.01 20.73; -2.19 1.27 19.84; -4.36 2.52 18.95; -2.19 1.27 17.17; -4.36 2.52 16.27; -4.36 0.01 15.36; -4.36 2.53 13.63; -4.36 0.01 12.72; -2.20 1.27 11.93; -6.54 3.78 31.32; -4.36 5.04 30.52; -6.54 6.29 29.61; -4.36 5.04 27.88; -6.54 6.30 26.97; -6.54 3.78 26.07; -6.54 6.30 24.29; -6.54 3.78 23.40; -4.36 5.04 22.51; -6.54 3.78 20.73; -4.36 5.04 19.84; -6.54 6.29 18.95; -4.37 5.04 17.17; -6.54 6.29 16.27; -6.54 3.78 15.35; -6.53 6.30 13.63; -6.53 3.78 12.73; -4.34 5.05 11.94; -10.89 3.78 31.32; -8.72 5.04 30.52; -8.72 -5.01 29.61; -8.71 5.04 27.88; -8.71 -5.01 26.97; -0.01 0.01 26.07; -8.72 -5.01 24.29; -0.01 0.01 23.40; -8.72 5.04 22.51; -0.01 0.01 20.73; -8.72 5.04 19.84; -8.71 -5.01 18.95; -8.71 5.04 17.16; -8.71 -5.01 16.27; -10.89 3.78 15.36; -8.72 -5.01 13.63; -2.20 11.31 12.73; -8.72 5.04 12.03; -2.19 3.78 31.32; -8.72 -2.50 30.52; -2.19 6.29 29.61; -8.71 -2.50 27.88; -2.19 6.30 26.97; -2.19 3.78 26.07; -2.19 6.30 24.29; -2.19 3.78 23.40; -8.71 -2.50 22.51; -2.19 3.78 20.73; -8.72 -2.50 19.84; -2.19 6.29 18.95; -8.71 -2.50 17.17; -2.19 6.29 16.28; -2.19 3.78 15.37; -2.18 6.29 13.65; -2.18 3.78 12.74; -8.73 -2.49 11.91; -4.36 7.55 31.32; -2.19 8.81 30.52; -2.19 -1.24 29.61; -2.19 8.81 27.88; -2.19 -1.24 26.97; -4.36 7.55 26.07; -2.19 -1.24 24.29; -4.36 7.55 23.40; -2.19 8.81 22.51; -4.36 7.55 20.73; -2.19 8.81 19.84; -2.19 -1.24 18.95; -2.19 8.81 17.17; -2.19 -1.24 16.28; -4.36 7.55 15.37; -2.18 -1.25 13.64; -4.36 7.55 12.73; -2.19 8.78 11.94; -7.17 1.99 6.02; -8.85 1.24 7.59; -7.18 2.03 9.13; -9.02 -0.61 6.06; -1.99 6.17 7.61; -9.01 -0.59 9.16; -5.84 -0.89 6.05; -7.51 -1.66 7.61; -5.84 -0.89 9.17; -2.16 4.33 6.06; -3.83 3.55 7.60; -2.16 4.32 9.16; -7.68 -3.49 6.04; -0.64 3.26 7.60; -7.66 -3.52 9.15; -4.49 -3.78 6.04; -6.17 -4.57 7.57; -4.51 -3.81 9.15; -4.00 1.71 6.05; -5.67 0.95 7.60; -4.00 1.72 9.16; -0.83 1.44 6.04; -2.49 0.66 7.61; -0.80 1.42 9.15; -8.52 4.91 6.00; -10.19 4.14 7.56; -8.51 4.90 9.11; -5.32 4.62 6.02; -7.01 3.84 7.55; -5.36 4.61 9.13; -2.66 -1.18 6.05; -4.33 -1.95 7.61; -2.66 -1.18 9.17; -10.37 2.29 6.03; -3.33 9.07 7.61; -10.35 2.32 9.14; -3.49 7.23 6.05; -5.17 6.45 7.59; -3.50 7.23 9.16"}, "run_times": ["structure search with the learned potential PET-MAD and D3 (204 atoms): 249 s on 16 vCPUs (AMD EPYC).", "r²SCAN+rVV10 relaxation of the stack in our DFT code (165 atoms): 308 s on 32 vCPUs (AMD EPYC).", "r²SCAN+rVV10 gating of the stack with frozen ions in our DFT code (165 atoms): 631 s on 32 vCPUs (AMD EPYC).", "r²SCAN+rVV10 gating of the stack with relaxed ions in our DFT code (165 atoms): 2,139 s on 60 vCPUs (Intel Xeon).", "r²SCAN+rVV10 dielectric response of the bulk crystal in our DFT code (3 atoms): 16 s on 16 vCPUs (AMD EPYC)."]}